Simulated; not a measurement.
{"formula": "TaMo2O6", "space_group": "P4_2nm", "property": "relaxed structure and formation energy", "method": {"name": "r²SCAN+U (U = 2.7 eV on Mo)", "program": "dft", "known_error": "On oxides and halides with a U in our tests, it missed measured formation enthalpies by 0.03 eV per atom and volumes by 1% on average. Its competing phases and elements may have used any of our builds. Put on one zero, their energies agreed within 0.13 meV per atom in nine of ten, but about one magnetic run in fifty ended in another state."}, "notes": ["The values with spin–orbit coupling rest on a further run, with no atom moved and the spins started along c. All the others leave it out.", "The hull is built from a list of measured and predicted phases of these elements, in the same method. Most of those were relaxed by a learned potential and then loosely by DFT, which in a few left the potential's cell as it was.", "The energies of the metals with a U, and of O₂, F₂ and Cl₂, each have a shift that is fitted to measured formation enthalpies.", "A label such as Mo1 counts that element's sites, in the structure's order.", "The formation energy is relative to bcc Ta, Mo's fitted energy and O₂'s fitted energy.", "The gap in r²SCAN+U may be too narrow, but a U on Mo or W can also open a gap in a crystal that is really a metal.", "r²SCAN+U can choose the wrong magnetic order, or give one to a crystal that really has none.", "With a U, an order of the d orbitals can distort a crystal far more than it really does."], "caution": "Some of these results are doubtful; see the notes after them.", "values": {"formation_energy_eV_per_atom": -2.485, "energy_above_hull_meV_per_atom": 16, "band_gap_eV": 0.94, "gap_is_direct": false, "least_direct_gap_eV": 1.07, "density_g_per_cm3": 7.3, "volume_Å3_per_atom": 11.84, "magnetic_order": "antiferromagnetic", "kind_of_order_is_decided_in_this_method": true, "net_moment_μB_per_formula_unit": 0.0, "formation_energy_with_spin_orbit_eV_per_atom": -2.483, "band_gap_with_spin_orbit_eV": 0.93, "dimensions_of_bonding": 3, "is_polar": true, "nearest_neighbours_Å": {"Ta–O": 1.97, "Mo–O": 2.01}, "neighbours": {"Ta": "6 O (2 at 1.97, 2 at 1.98 and 2 at 2.03 Å) [TaO₆ octahedron, angles 81 to 97°]", "Mo1": "6 O (2 at 2.01, 2 at 2.05 and 2 at 2.08 Å) [MoO₆ octahedron, angles 76 to 99°]", "Mo2": "6 O (2 at 2.09, 2 at 2.12 and 2 at 2.13 Å) [MoO₆ octahedron, angles 79 to 100°]", "O1": "1 Ta at 1.97 Å and 2 Mo at 2.08 and 2.09 Å", "O2": "2 Mo at 2.01 and 2.13 Å and 1 Ta at 2.03 Å", "O3": "1 Ta at 1.98 Å and 2 Mo at 2.05 and 2.12 Å"}, "shortest_distances_of_other_pairs_Å": {"Mo–Mo": 3.11, "Ta–Mo": 3.13}, "lowest_mixture_of_other_formulas": [{"formula": "TaMoO4", "space_group": "P-42_1m", "share_of_atoms": 0.667, "formation_energy_eV_per_atom": -2.725, "structure_is_from": "our own calculations"}, {"formula": "MoO2", "space_group": "P4_2/mnm", "share_of_atoms": 0.333, "formation_energy_eV_per_atom": -2.052, "structure_is_from": "the Materials Project"}], "energy_above_that_mixture_meV_per_atom": 16}, "structure": {"cell": {"a": 4.763, "c": 9.396}, "sites": [["Ta", "2a", 0, 0, 0], ["Mo", "2a", 0, 0, 0.3331], ["Mo", "2a", 0, 0, 0.664], ["O", "4c", 0.1898, 0.1898, 0.1588], ["O", "4c", 0.2012, 0.2012, 0.8394], ["O", "4c", 0.2064, 0.2064, 0.4931]], "relaxed_in": "r²SCAN+U (U = 2.7 eV on Mo)", "before_relaxation": {"source": "a calculated one from the Alexandria database", "space_group": "P4_2/mnm", "cell": {"a": 4.81, "c": 9.593}, "sites": [["Ta", "2a", 0, 0, 0], ["Mo", "4e", 0, 0, 0.3333], ["O", "4f", 0.2966, 0.2966, 0], ["O", "8j", 0.3066, 0.3066, 0.3416]]}}, "notes_on_the_results": {"notes": ["DFT reaches this structure both by itself and after a learned potential has taken the relaxation's first steps. No distortion of lower symmetry was looked for, except any that an order of spins or orbitals brings, so the crystal may be unstable against one.", "The crystal's relaxation began in space group P4_2/mnm with 18 atoms in the primitive cell, and didn't keep that symmetry.", "Through its 6 O, Ta shares edges with 2 Mo, and corners with 8 Mo. Through its 6 O, each Mo shares edges with 1 Ta and 1 Mo, and corners with 4 Ta and 4 Mo (Mo–O–Mo 127 to 128°).", "No other structure of this formula was found to lie lower.", "Occupations of the d shells' natural orbitals, out of 1 for each spin, with U = 2.7 eV on Mo: Mo1, majority 0.97 × 2, 0.37, 0.35, 0.34 and minority 0.31, 0.30, 0.18, 0.14, 0.12; Mo2, majority 0.97, 0.95 × 2, 0.30 × 2 and minority 0.25 × 2, 0.10 × 2, 0.09.", "The electrons with a U may settle in several states, and this is the lowest that a search found in this cell. The orbitals with a U have less symmetry than the starting structure, and the atoms were free to follow.", "The band gap is indirect, from X to Γ. The least direct gap lies at R.", "A U works against bonds between atoms of Mo or W, and favours moments in their place. In our tests the U stretched the Mo–Mo pairs of four halides 0.6 to 0.7 Å beyond their measured lengths, which r²SCAN alone missed by 0.2 to 0.3. It stretched two other crystals' by 0.2, and left several as they were. In this crystal, atoms of Mo or W have moments, and their polyhedra share edges or faces. Not all such neighbours really bond. But if these do, their moments, their couplings and the gap may be false, and a form with shorter bonds may be more stable. An oxide may also seem much more stable than it is: of 36 with such moments, the U lowered the energy above the hull in 28, and by over 100 meV per atom in 11."]}, "run_times": {"relaxation_and_ground_state": ["The learned potential PET-MAD, first guess at the structure, which DFT may not use (18 atoms): 13 s on 4 vCPUs (AMD EPYC).", "r²SCAN+U single point, 23 runs: from 11 s to 46 s (both of those: 18 atoms, 75 k-points, spin-polarised) on 4 vCPUs (AMD EPYC), summing to 9.3 min.", "r²SCAN+U single point, 4 runs (36 atoms, 32 k-points, spin-polarised, light settings): 18 to 27 s each on 16 vCPUs (AMD EPYC), summing to 93 s.", "r²SCAN+U search for the lowest filling of the orbitals, 4 runs (18 atoms, 18 k-points, spin-polarised, light settings): 14 s to 2.9 min each on 4 vCPUs (AMD EPYC), summing to 7.3 min.", "r²SCAN+U relaxation, 11 runs (spin-polarised): from 12 s (18 atoms, 64 k-points, 7 steps) to 67 s (36 atoms, 24 k-points, 13 steps) on 16 vCPUs (AMD EPYC), summing to 5.7 min.", "r²SCAN+U single point with band energies, 2 runs (18 atoms, 192 k-points, spin-polarised): 14 s (bands at 14 k-points) and 33 s (bands at 103 k-points) on 16 vCPUs (AMD EPYC).", "r²SCAN+U single point with band energies (18 atoms, 64 k-points, bands at 17 k-points, spin-polarised): 23 s on 4 vCPUs (Intel Xeon 6975P-C).", "r²SCAN+U+SOC single point with band energies (18 atoms, 64 k-points, bands at 17 k-points): 60 s on 16 vCPUs (AMD EPYC).", "Together these used 3.5 vCPU-hours."]}}